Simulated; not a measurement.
{"formula": "Y4BiSb2As", "space_group": "P2/m", "property": "relaxed structure and formation energy", "method": {"name": "r²SCAN+rVV10", "program": "dft"}, "notes": ["A learned potential took the relaxation's first steps, and DFT finished it. No distortion of lower symmetry was looked for, except any that an order of spins or orbitals brings, so the crystal may be unstable against one.", "The values with spin–orbit coupling rest on a further run, with no atom moved. All the others leave it out.", "The hull is built from a list of measured and predicted phases of these elements, in the same method. Most of those were relaxed by a learned potential and then loosely by DFT, which in a few left the potential's cell as it was.", "In our tests the cohesive energies of 22 transition metals missed by 0.4 eV per atom on average, and a compound carries its elements' errors in proportion.", "Without spin–orbit coupling, which lowers free atoms of Tl, Pb, Bi and Po, the cohesive energy is too high.", "The states at the Fermi level are averaged over about 0.1 eV.", "A label such as Y1 counts that element's sites, in the structure's order.", "Our list of phases has no other structure of this formula, so none was compared."], "structure": {"cell": {"a": 7.487, "b": 4.32, "c": 7.507, "beta": 109.39}, "sites": [["Y", "2m", 0.2405, 0, 0.7373], ["Y", "2n", 0.2471, 0.5, 0.2593], ["Bi", "1a", 0, 0, 0], ["Sb", "1e", 0.5, 0.5, 0], ["Sb", "1g", 0.5, 0, 0.5], ["As", "1f", 0, 0.5, 0.5]], "relaxed_in": "r²SCAN+rVV10", "before_relaxation": {"source": "a calculated one from the Alexandria database", "space_group": "P2/m", "cell": {"a": 7.525, "b": 4.338, "c": 7.551, "beta": 109.33}, "sites": [["Y", "2m", 0.2402, 0, 0.7365], ["Y", "2n", 0.2475, 0.5, 0.2602], ["Bi", "1a", 0, 0, 0], ["Sb", "1e", 0.5, 0.5, 0], ["Sb", "1g", 0.5, 0, 0.5], ["As", "1f", 0, 0.5, 0.5]]}}, "values": {"formation_energy_eV_per_atom": -1.413, "energy_above_hull_meV_per_atom": 33, "cohesive_energy_eV_per_atom": 4.98, "band_gap_eV": 0.0, "states_at_fermi_level_per_eV_per_atom": 0.11, "unenhanced_sommerfeld_coefficient_mJ_per_K2_per_mol_of_atoms": 0.25, "density_g_per_cm3": 6.4, "volume_Å3_per_atom": 28.63, "magnetic_order": "none", "formation_energy_with_spin_orbit_eV_per_atom": -1.411, "band_gap_with_spin_orbit_eV": 0.0, "states_at_fermi_level_with_spin_orbit_per_eV_per_atom": 0.11, "dimensions_of_bonding": 3, "is_polar": false, "nearest_neighbours_Å": {"Y–As": 2.98, "Y–Sb": 3.04, "Y–Bi": 3.08}, "neighbours": {"Y1": "2 As at 2.99 Å, 3 Sb (1 at 3.04 and 2 at 3.13 Å) and 1 Bi at 3.08 Å", "Y2": "1 As at 2.98 Å, 3 Sb (2 at 3.04 and 1 at 3.13 Å) and 2 Bi at 3.08 Å", "Bi": "6 Y at 3.08 Å [octahedron]", "Sb1": "6 Y at 3.13 Å [octahedron]", "Sb2": "6 Y at 3.04 Å [octahedron]", "As": "6 Y (2 at 2.98 and 4 at 2.99 Å) [AsY₆ octahedron]"}, "lowest_mixture_of_other_formulas": [{"formula": "Y5BiSb4", "space_group": "R-3m", "share_of_atoms": 0.625, "formation_energy_eV_per_atom": -1.352, "structure_is_by_analogy": true}, {"formula": "YAs", "space_group": "Fm-3m", "share_of_atoms": 0.25, "formation_energy_eV_per_atom": -1.831, "structure_is_from": "the Materials Project"}, {"formula": "YBi", "space_group": "Fm-3m", "share_of_atoms": 0.125, "formation_energy_eV_per_atom": -1.141, "structure_is_from": "the Materials Project"}], "energy_above_that_mixture_meV_per_atom": 33}, "notes_on_the_results": {"notes": ["The formation energy is relative to hcp Y (ferromagnetic in r²SCAN+rVV10, unlike the real metal; the moments lower that metal by about 40 meV per Y atom), rhombohedral Bi, rhombohedral Sb and grey As.", "No lower state came from starting with parallel spins.", "Its electrons could fill whole bands, but these overlap the next by at least 0.93 eV."], "on_the_method": {"known_error": "On compounds with a large volume per atom in our tests, it missed measured formation enthalpies by 0.06 eV per atom and volumes by 1.7% on average. Its competing phases and elements may have used any of our builds. Put on one zero, their energies agreed within 0.13 meV per atom in nine of ten, but about one magnetic run in fifty ended in another state."}}, "run_times": {"relaxation_and_ground_state": ["The learned potential PET-MAD, first guess at the structure, which DFT may not use (8 atoms): 14 s on 4 vCPUs (AMD EPYC).", "r²SCAN+rVV10 single point, 2 runs (8 atoms): 12 s (128 k-points, light settings) and 15 s (48 k-points, spin-polarised) on 4 vCPUs (AMD EPYC).", "r²SCAN+rVV10 single point, 3 runs (8 atoms): from 8 s (128 k-points, spin-polarised, light settings) to 12 s (384 k-points) on 16 vCPUs (AMD EPYC), summing to 29 s.", "r²SCAN+rVV10 relaxation (8 atoms, 168 k-points, 4 steps): 11 s on 16 vCPUs (AMD EPYC).", "r²SCAN+rVV10 single point with band energies (8 atoms, 224 k-points, bands at 297 k-points): 14 s on 16 vCPUs (AMD EPYC).", "r²SCAN+rVV10 single point with density of states (8 atoms, 80 k-points, 640-point k-mesh for the density of states): 9 s on 16 vCPUs (AMD EPYC).", "r²SCAN+rVV10+SOC single point with density of states (8 atoms, 80 k-points, 640-point k-mesh for the density of states): 30 s on 16 vCPUs (Intel Xeon).", "Together these used 28 vCPU-minutes."]}}